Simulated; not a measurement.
{"material": "amorphous Ba₀.₇Al₀.₃O₁.₁₅ on 4H-SiC", "family": "amorphous insulators on GaN and silicon carbide", "design": {"channel": "4H-SiC", "host": "Ba", "guest": "Al", "share": 0.3, "nitrogen": 0}, "what": "one periodic stack of amorphous Ba₀.₇Al₀.₃O₁.₁₅ and 4H-SiC(0001), with two interfaces", "formula": "Al12Ba28C120H24O58Si120", "method": "Quenched from the melt with the learned potential PET-MAD, and partly relaxed in r²SCAN with the channel's inner planes held. The barriers use this stack's line-up, HSE06 edges for the channel, and dielectric-dependent PBE0 edges for the vibrating glass. The channel is two mirrored halves, whose backs are capped with hydrogen and face each other across a gap.", "check_against_measurements": {"summary": "Barriers for holes were compared with 18 photoemission values from three groups, mostly of simple oxides on GaN. A change of insulator within one group's values was 0.63 eV off, against 1.03 eV for predicting no change, but among the metal oxides alone it was hardly better than predicting no change. Barriers for electrons failed the same check (1.6 eV off, no better than no change), and oxynitrides, the interface's own dipole and the other properties are unchecked.", "properties": {"barrier for holes": {"bar": "missed, with an error in a change of 0.63 eV, where 0.5 was allowed and predicting no change gives 1.03", "least_change_taken_as_resolved": "0.65 eV"}}, "failed": {"barrier for electrons": "an error in a change of 1.63 eV, against a bar of 0.50 and 1.60 for predicting no change"}}, "known_limit": "Against 12 measured cases on GaN and SiC, ten of this method's conduction edges were within about 0.8 eV, as often high as low. MgO's was about 3 eV too low, and that of an oxide of Al and Ti 1.5 eV too high. So a change in the barrier for electrons between insulators was no better than predicting none.", "caveats": ["By our own rule, a cell is partly crystallised if its cations' strongest Bragg peak is over half a perfect crystal's. Glassy ones have 0.15 to 0.4 of it, and some lie between.", "The hybrid's gaps of these glasses can miss those of real films by about 2 eV either way. Silica's is 9.9 eV against a measured 8.9 (Afanas'ev and Stesmans, 2000), and MgO's barriers on GaN are 2.3 eV for holes and 0.1 for electrons, against a measured 1.2 and 2.8 (Supardan and colleagues, 2019)."], "quench_ps": 13.8, "partly_crystallised": false, "strongest_bragg_peak_of_the_cations": 0.251, "barriers_ev": {"electrons": 0.616, "holes": 0.975}, "r2scan_gap_at_one_k_point_ev": 1.228, "largest_force_left_ev_angstrom": 0.105, "structure_from_learned_potential": {"lattice_angstrom": [[9.228, 5.328, 0.0], [-9.228, 5.328, 0.0], [0.0, 0.0, 48.562]], "sites_fractional": [["Si", 0.9997, 0.501, 0.5569], ["Si", 0.1675, 0.835, 0.5654], ["Si", 0.0002, 0.0041, 0.5655], ["Si", 0.1707, 0.3393, 0.5637], ["Si", 0.3361, 0.668, 0.5622], ["Si", 0.331, 0.166, 0.567], ["Si", 0.5024, 0.5022, 0.5643], ["Si", 0.6659, 0.8376, 0.5639], ["Si", 0.4973, 0.0005, 0.563], ["Si", 0.6652, 0.3308, 0.5681], ["Si", 0.8328, 0.6762, 0.5663], ["Si", 0.8347, 0.1678, 0.5658], ["C", 0.1679, 0.6685, 0.5512], ["C", 0.3304, 0.0004, 0.5513], ["C", 0.1663, 0.1696, 0.5524], ["C", 0.3362, 0.5029, 0.5503], ["C", 0.4995, 0.8344, 0.5504], ["C", 0.5009, 0.3333, 0.5529], ["C", 0.6675, 0.6697, 0.5515], ["C", 0.8343, 0.0026, 0.5513], ["C", 0.6676, 0.1683, 0.5524], ["C", 0.8321, 0.5039, 0.5539], ["C", 0.0018, 0.8361, 0.5526], ["C", 0.0006, 0.3345, 0.5511], ["Si", 0.1675, 0.6677, 0.5115], ["Si", 0.3324, 0.0007, 0.5127], ["Si", 0.1668, 0.1668, 0.5131], ["Si", 0.3344, 0.5003, 0.5119], ["Si", 0.5005, 0.8335, 0.5119], ["Si", 0.4999, 0.3324, 0.5135], ["Si", 0.6671, 0.6674, 0.5126], ["Si", 0.8335, 0.0004, 0.5127], ["Si", 0.6664, 0.1669, 0.5131], ["Si", 0.8318, 0.5006, 0.5126], ["Si", 0.0003, 0.8344, 0.5131], ["Si", 0.9998, 0.3324, 0.5118], ["C", 0.1667, 0.5, 0.4996], ["C", 0.3333, 0.8333, 0.4996], ["C", 0.1667, 1.0, 0.4996], ["C", 0.3333, 0.3333, 0.4996], ["C", 0.5, 0.6667, 0.4996], ["C", 0.5, 0.1667, 0.4996], ["C", 0.6667, 0.5, 0.4996], ["C", 0.8333, 0.8333, 0.4996], ["C", 0.6667, 1.0, 0.4996], ["C", 0.8333, 0.3333, 0.4996], ["C", 0.0, 0.6667, 0.4996], ["C", 0.0, 0.1667, 0.4996], ["Si", 0.1667, 0.5, 0.4606], ["Si", 0.3333, 0.8333, 0.4606], ["Si", 0.1667, 1.0, 0.4606], ["Si", 0.3333, 0.3333, 0.4606], ["Si", 0.5, 0.6667, 0.4606], ["Si", 0.5, 0.1667, 0.4606], ["Si", 0.6667, 0.5, 0.4606], ["Si", 0.8333, 0.8333, 0.4606], ["Si", 0.6667, 1.0, 0.4606], ["Si", 0.8333, 0.3333, 0.4606], ["Si", 0.0, 0.6667, 0.4606], ["Si", 0.0, 0.1667, 0.4606], ["C", 0.1667, 0.6667, 0.4476], ["C", 0.3333, 0.0, 0.4476], ["C", 0.1667, 0.1667, 0.4476], ["C", 0.3333, 0.5, 0.4476], ["C", 0.5, 0.8333, 0.4476], ["C", 0.5, 0.3333, 0.4476], ["C", 0.6667, 0.6667, 0.4476], ["C", 0.8333, 0.0, 0.4476], ["C", 0.6667, 0.1667, 0.4476], ["C", 0.8333, 0.5, 0.4476], ["C", 0.0, 0.8333, 0.4476], ["C", 0.0, 0.3333, 0.4476], ["Si", 0.1667, 0.6667, 0.4088], ["Si", 0.3333, 0.0, 0.4088], ["Si", 0.1667, 0.1667, 0.4088], ["Si", 0.3333, 0.5, 0.4088], ["Si", 0.5, 0.8333, 0.4088], ["Si", 0.5, 0.3333, 0.4088], ["Si", 0.6667, 0.6667, 0.4088], ["Si", 0.8333, 0.0, 0.4088], ["Si", 0.6667, 0.1667, 0.4088], ["Si", 0.8333, 0.5, 0.4088], ["Si", 0.0, 0.8333, 0.4088], ["Si", 0.0, 0.3333, 0.4088], ["C", 1.0, 0.5, 0.3959], ["C", 0.1667, 0.8333, 0.3959], ["C", 0.0, 0.0, 0.3959], ["C", 0.1667, 0.3333, 0.3959], ["C", 0.3333, 0.6667, 0.3959], ["C", 0.3333, 0.1667, 0.3959], ["C", 0.5, 0.5, 0.3959], ["C", 0.6667, 0.8333, 0.3959], ["C", 0.5, 1.0, 0.3959], ["C", 0.6667, 0.3333, 0.3959], ["C", 0.8333, 0.6667, 0.3959], ["C", 0.8333, 0.1667, 0.3959], ["Si", 1.0, 0.5, 0.3569], ["Si", 0.1667, 0.8333, 0.3569], ["Si", 0.0, 0.0, 0.3569], ["Si", 0.1667, 0.3333, 0.3569], ["Si", 0.3333, 0.6667, 0.3569], ["Si", 0.3333, 0.1667, 0.3569], ["Si", 0.5, 0.5, 0.3569], ["Si", 0.6667, 0.8333, 0.3569], ["Si", 0.5, 1.0, 0.3569], ["Si", 0.6667, 0.3333, 0.3569], ["Si", 0.8333, 0.6667, 0.3569], ["Si", 0.8333, 0.1667, 0.3569], ["C", 0.1667, 0.6667, 0.3439], ["C", 0.3333, 0.0, 0.3439], ["C", 0.1667, 0.1667, 0.3439], ["C", 0.3333, 0.5, 0.3439], ["C", 0.5, 0.8333, 0.3439], ["C", 0.5, 0.3333, 0.3439], ["C", 0.6667, 0.6667, 0.3439], ["C", 0.8333, 0.0, 0.3439], ["C", 0.6667, 0.1667, 0.3439], ["C", 0.8333, 0.5, 0.3439], ["C", 0.0, 0.8333, 0.3439], ["C", 0.0, 0.3333, 0.3439], ["H", 0.1667, 0.6667, 0.3219], ["H", 0.3333, 0.0, 0.3219], ["H", 0.1667, 0.1667, 0.3219], ["H", 0.3333, 0.5, 0.3219], ["H", 0.5, 0.8333, 0.3219], ["H", 0.5, 0.3333, 0.3219], ["H", 0.6667, 0.6667, 0.3219], ["H", 0.8333, 0.0, 0.3219], ["H", 0.6667, 0.1667, 0.3219], ["H", 0.8333, 0.5, 0.3219], ["H", 0.0, 0.8333, 0.3219], ["H", 0.0, 0.3333, 0.3219], ["Si", 0.0007, 0.5016, 0.997], ["Si", 0.171, 0.8326, 0.9972], ["Si", 0.9984, 0.9938, 0.9977], ["Si", 0.1679, 0.3363, 0.9978], ["Si", 0.3476, 0.6688, 0.9995], ["Si", 0.3293, 0.1681, 0.998], ["Si", 0.4964, 0.4982, 0.0095], ["Si", 0.6666, 0.8365, 0.0109], ["Si", 0.5038, 0.0041, 0.9983], ["Si", 0.6678, 0.3338, 0.9988], ["Si", 0.8268, 0.6633, 0.9976], ["Si", 0.8351, 0.1688, 0.9977], ["C", 0.1735, 0.6666, 0.0108], ["C", 0.3349, 0.0028, 0.0114], ["C", 0.1628, 0.1655, 0.0115], ["C", 0.331, 0.4985, 0.0144], ["C", 0.501, 0.8384, 0.0146], ["C", 0.4998, 0.3325, 0.0129], ["C", 0.6653, 0.6669, 0.0141], ["C", 0.8363, 0.0017, 0.0127], ["C", 0.6691, 0.1685, 0.0122], ["C", 0.8331, 0.5015, 0.0117], ["C", 0.9986, 0.8284, 0.0112], ["C", 0.0006, 0.3346, 0.0115], ["Si", 0.1673, 0.6665, 0.0506], ["Si", 0.333, 0.0004, 0.0508], ["Si", 0.1655, 0.1657, 0.0508], ["Si", 0.331, 0.499, 0.0531], ["Si", 0.4986, 0.8348, 0.0532], ["Si", 0.4996, 0.3316, 0.0525], ["Si", 0.6676, 0.6665, 0.0538], ["Si", 0.8354, 0.0022, 0.0525], ["Si", 0.6677, 0.1677, 0.0511], ["Si", 0.8346, 0.5005, 0.0509], ["Si", 0.0008, 0.8322, 0.0507], ["Si", 0.9997, 0.3338, 0.0507], ["C", 0.1667, 0.5, 0.0647], ["C", 0.3333, 0.8333, 0.0647], ["C", 0.1667, 1.0, 0.0647], ["C", 0.3333, 0.3333, 0.0647], ["C", 0.5, 0.6667, 0.0647], ["C", 0.5, 0.1667, 0.0647], ["C", 0.6667, 0.5, 0.0647], ["C", 0.8333, 0.8333, 0.0647], ["C", 0.6667, 1.0, 0.0647], ["C", 0.8333, 0.3333, 0.0647], ["C", 0.0, 0.6667, 0.0647], ["C", 0.0, 0.1667, 0.0647], ["Si", 0.1667, 0.5, 0.1037], ["Si", 0.3333, 0.8333, 0.1037], ["Si", 0.1667, 1.0, 0.1037], ["Si", 0.3333, 0.3333, 0.1037], ["Si", 0.5, 0.6667, 0.1037], ["Si", 0.5, 0.1667, 0.1037], ["Si", 0.6667, 0.5, 0.1037], ["Si", 0.8333, 0.8333, 0.1037], ["Si", 0.6667, 1.0, 0.1037], ["Si", 0.8333, 0.3333, 0.1037], ["Si", 0.0, 0.6667, 0.1037], ["Si", 0.0, 0.1667, 0.1037], ["C", 0.1667, 0.6667, 0.1167], ["C", 0.3333, 0.0, 0.1167], ["C", 0.1667, 0.1667, 0.1167], ["C", 0.3333, 0.5, 0.1167], ["C", 0.5, 0.8333, 0.1167], ["C", 0.5, 0.3333, 0.1167], ["C", 0.6667, 0.6667, 0.1167], ["C", 0.8333, 0.0, 0.1167], ["C", 0.6667, 0.1667, 0.1167], ["C", 0.8333, 0.5, 0.1167], ["C", 0.0, 0.8333, 0.1167], ["C", 0.0, 0.3333, 0.1167], ["Si", 0.1667, 0.6667, 0.1556], ["Si", 0.3333, 0.0, 0.1556], ["Si", 0.1667, 0.1667, 0.1556], ["Si", 0.3333, 0.5, 0.1556], ["Si", 0.5, 0.8333, 0.1556], ["Si", 0.5, 0.3333, 0.1556], ["Si", 0.6667, 0.6667, 0.1556], ["Si", 0.8333, 0.0, 0.1556], ["Si", 0.6667, 0.1667, 0.1556], ["Si", 0.8333, 0.5, 0.1556], ["Si", 0.0, 0.8333, 0.1556], ["Si", 0.0, 0.3333, 0.1556], ["C", 1.0, 0.5, 0.1684], ["C", 0.1667, 0.8333, 0.1684], ["C", 0.0, 0.0, 0.1684], ["C", 0.1667, 0.3333, 0.1684], ["C", 0.3333, 0.6667, 0.1684], ["C", 0.3333, 0.1667, 0.1684], ["C", 0.5, 0.5, 0.1684], ["C", 0.6667, 0.8333, 0.1684], ["C", 0.5, 1.0, 0.1684], ["C", 0.6667, 0.3333, 0.1684], ["C", 0.8333, 0.6667, 0.1684], ["C", 0.8333, 0.1667, 0.1684], ["Si", 1.0, 0.5, 0.2074], ["Si", 0.1667, 0.8333, 0.2074], ["Si", 0.0, 0.0, 0.2074], ["Si", 0.1667, 0.3333, 0.2074], ["Si", 0.3333, 0.6667, 0.2074], ["Si", 0.3333, 0.1667, 0.2074], ["Si", 0.5, 0.5, 0.2074], ["Si", 0.6667, 0.8333, 0.2074], ["Si", 0.5, 1.0, 0.2074], ["Si", 0.6667, 0.3333, 0.2074], ["Si", 0.8333, 0.6667, 0.2074], ["Si", 0.8333, 0.1667, 0.2074], ["C", 0.1667, 0.6667, 0.2204], ["C", 0.3333, 0.0, 0.2204], ["C", 0.1667, 0.1667, 0.2204], ["C", 0.3333, 0.5, 0.2204], ["C", 0.5, 0.8333, 0.2204], ["C", 0.5, 0.3333, 0.2204], ["C", 0.6667, 0.6667, 0.2204], ["C", 0.8333, 0.0, 0.2204], ["C", 0.6667, 0.1667, 0.2204], ["C", 0.8333, 0.5, 0.2204], ["C", 0.0, 0.8333, 0.2204], ["C", 0.0, 0.3333, 0.2204], ["H", 0.1667, 0.6667, 0.2424], ["H", 0.3333, 0.0, 0.2424], ["H", 0.1667, 0.1667, 0.2424], ["H", 0.3333, 0.5, 0.2424], ["H", 0.5, 0.8333, 0.2424], ["H", 0.5, 0.3333, 0.2424], ["H", 0.6667, 0.6667, 0.2424], ["H", 0.8333, 0.0, 0.2424], ["H", 0.6667, 0.1667, 0.2424], ["H", 0.8333, 0.5, 0.2424], ["H", 0.0, 0.8333, 0.2424], ["H", 0.0, 0.3333, 0.2424], ["O", 0.1135, 0.5581, 0.7827], ["O", 0.9973, 0.4927, 0.8911], ["O", 0.1767, 0.8141, 0.599], ["Ba", 0.1565, 0.9699, 0.6482], ["O", 0.8283, 0.6992, 0.5999], ["O", 0.3804, 0.8552, 0.6472], ["O", 0.4943, 0.7112, 0.9012], ["Ba", 0.4847, 0.3204, 0.6388], ["O", 0.3199, 0.1543, 0.5998], ["Ba", 0.0436, 0.2927, 0.806], ["O", 0.8128, 0.8932, 0.6484], ["O", 0.6705, 0.748, 0.8542], ["Ba", 0.2466, 0.2568, 0.7168], ["Al", 0.3381, 0.8278, 0.6132], ["O", 0.1283, 0.9404, 0.8265], ["O", 0.4352, 0.5158, 0.7138], ["O", 0.3106, 0.4747, 0.8223], ["O", 0.5134, 0.9907, 0.9656], ["O", 0.9529, 0.7032, 0.8633], ["Ba", 0.366, 0.7334, 0.8042], ["O", 0.9835, 0.4015, 0.6632], ["O", 0.3336, 0.487, 0.6467], ["O", 0.9856, 0.9931, 0.5993], ["Ba", 0.9101, 0.5521, 0.6358], ["Al", 0.6475, 0.0486, 0.8255], ["Ba", 0.7898, 0.3325, 0.7017], ["Ba", 0.3669, 0.0396, 0.9302], ["O", 0.9261, 0.649, 0.8039], ["O", 0.1917, 0.3639, 0.9652], ["O", 0.4064, 0.6733, 0.9687], ["O", 0.5792, 0.3424, 0.8987], ["Ba", 0.9839, 0.785, 0.9288], ["Al", 0.3948, 0.4331, 0.7945], ["O", 0.9291, 0.5333, 0.7456], ["O", 0.2669, 0.275, 0.7776], ["Ba", 0.3521, 0.0008, 0.8602], ["Ba", 0.2285, 0.6122, 0.9315], ["Ba", 0.0544, 0.1712, 0.9301], ["Ba", 0.6612, 0.0685, 0.6347], ["Ba", 0.224, 0.6094, 0.6804], ["O", 0.1766, 0.7089, 0.8426], ["Ba", 0.5212, 0.441, 0.9416], ["O", 0.115, 0.8288, 0.76], ["O", 0.493, 0.0574, 0.8135], ["Al", 0.0454, 0.7534, 0.8305], ["O", 0.7117, 0.4727, 0.6697], ["O", 0.4908, 0.5117, 0.5977], ["O", 0.6508, 0.3313, 0.9659], ["Al", 0.8416, 0.9789, 0.6834], ["O", 0.2096, 0.7939, 0.8994], ["O", 0.1777, 0.8338, 0.9639], ["O", 0.8353, 0.1548, 0.9646], ["O", 0.5522, 0.4411, 0.8097], ["Ba", 0.0469, 0.2393, 0.6406], ["O", 0.4536, 0.5883, 0.7723], ["Ba", 0.2972, 0.0583, 0.7829], ["O", 0.1434, 0.0409, 0.9011], ["Ba", 0.7158, 0.7229, 0.8027], ["Al", 0.3418, 0.5154, 0.6122], ["O", 0.5774, 0.9562, 0.858], ["O", 0.186, 0.3704, 0.5966], ["O", 0.9219, 0.2718, 0.7591], ["O", 0.4789, 0.9764, 0.596], ["O", 0.6862, 0.947, 0.8016], ["Al", 0.0248, 0.6571, 0.7739], ["Al", 0.0435, 0.452, 0.7519], ["O", 0.0307, 0.0832, 0.6844], ["Ba", 0.9577, 0.9614, 0.8635], ["O", 0.7757, 0.8436, 0.7085], ["Al", 0.386, 0.6007, 0.7388], ["Ba", 0.4289, 0.981, 0.7023], ["Ba", 0.7594, 0.4143, 0.8568], ["Al", 0.8208, 0.8539, 0.6138], ["O", 0.8541, 0.1799, 0.5986], ["O", 0.7806, 0.6548, 0.9655], ["O", 0.3527, 0.1467, 0.6789], ["Ba", 0.457, 0.5028, 0.8643], ["O", 0.5767, 0.1552, 0.7403], ["O", 0.9771, 0.9775, 0.9648], ["O", 0.7376, 0.0672, 0.6852], ["O", 0.7795, 0.9615, 0.8997], ["Ba", 0.8054, 0.321, 0.9294], ["Al", 0.6244, 0.8464, 0.8784], ["Ba", 0.6001, 0.6341, 0.677], ["O", 0.0784, 0.7435, 0.6742], ["O", 0.1905, 0.4907, 0.7314], ["Ba", 0.9613, 0.7648, 0.715], ["O", 0.4344, 0.7812, 0.733], ["O", 0.9937, 0.5026, 0.9638], ["Ba", 0.66, 0.8712, 0.9456], ["O", 0.6746, 0.3341, 0.6011], ["O", 0.334, 0.6688, 0.5973], ["Al", 0.0918, 0.664, 0.876], ["O", 0.792, 0.2305, 0.8282], ["Ba", 0.7, 0.99, 0.7462], ["O", 0.6694, 0.845, 0.5976], ["O", 0.335, 0.1898, 0.9651], ["Ba", 0.6913, 0.3116, 0.781]]}, "structure_after_r2scan": {"lattice_angstrom": [[9.228, 5.328, 0.0], [-9.228, 5.328, 0.0], [0.0, 0.0, 48.562]], "sites_fractional": [["Si", 0.9991, 0.4993, 0.557], ["Si", 0.1678, 0.8333, 0.5656], ["Si", 0.9995, 0.0019, 0.5656], ["Si", 0.169, 0.337, 0.5636], ["Si", 0.3355, 0.6649, 0.5619], ["Si", 0.331, 0.1654, 0.5675], ["Si", 0.5012, 0.5005, 0.5643], ["Si", 0.666, 0.8354, 0.5642], ["Si", 0.4966, 0.9985, 0.5638], ["Si", 0.6653, 0.3311, 0.5679], ["Si", 0.8326, 0.6735, 0.566], ["Si", 0.8322, 0.1655, 0.5662], ["C", 0.1677, 0.667, 0.551], ["C", 0.3308, 0.9997, 0.5518], ["C", 0.1657, 0.1678, 0.5525], ["C", 0.3351, 0.5005, 0.5501], ["C", 0.4994, 0.8331, 0.5507], ["C", 0.5003, 0.3325, 0.5529], ["C", 0.6668, 0.6678, 0.5515], ["C", 0.8337, 0.001, 0.5514], ["C", 0.6659, 0.1665, 0.5526], ["C", 0.8323, 0.5028, 0.5534], ["C", 0.0022, 0.8347, 0.5526], ["C", 0.9989, 0.3324, 0.5511], ["Si", 0.1673, 0.6674, 0.5115], ["Si", 0.3324, 0.0006, 0.5131], ["Si", 0.1667, 0.1665, 0.5133], ["Si", 0.3343, 0.4999, 0.5119], ["Si", 0.5007, 0.8333, 0.5122], ["Si", 0.4996, 0.3321, 0.5137], ["Si", 0.6669, 0.6671, 0.5128], ["Si", 0.8332, 0.0001, 0.5129], ["Si", 0.6657, 0.1661, 0.5134], ["Si", 0.832, 0.5004, 0.5125], ["Si", 0.0006, 0.8343, 0.5133], ["Si", 0.9994, 0.3319, 0.5118], ["C", 0.1667, 0.5, 0.4996], ["C", 0.3333, 0.8333, 0.4996], ["C", 0.1667, 1.0, 0.4996], ["C", 0.3333, 0.3333, 0.4996], ["C", 0.5, 0.6667, 0.4996], ["C", 0.5, 0.1667, 0.4996], ["C", 0.6667, 0.5, 0.4996], ["C", 0.8333, 0.8333, 0.4996], ["C", 0.6667, 1.0, 0.4996], ["C", 0.8333, 0.3333, 0.4996], ["C", 0.0, 0.6667, 0.4996], ["C", 0.0, 0.1667, 0.4996], ["Si", 0.1667, 0.5, 0.4606], ["Si", 0.3333, 0.8333, 0.4606], ["Si", 0.1667, 1.0, 0.4606], ["Si", 0.3333, 0.3333, 0.4606], ["Si", 0.5, 0.6667, 0.4606], ["Si", 0.5, 0.1667, 0.4606], ["Si", 0.6667, 0.5, 0.4606], ["Si", 0.8333, 0.8333, 0.4606], ["Si", 0.6667, 1.0, 0.4606], ["Si", 0.8333, 0.3333, 0.4606], ["Si", 0.0, 0.6667, 0.4606], ["Si", 0.0, 0.1667, 0.4606], ["C", 0.1667, 0.6667, 0.4476], ["C", 0.3333, 0.0, 0.4476], ["C", 0.1667, 0.1667, 0.4476], ["C", 0.3333, 0.5, 0.4476], ["C", 0.5, 0.8333, 0.4476], ["C", 0.5, 0.3333, 0.4476], ["C", 0.6667, 0.6667, 0.4476], ["C", 0.8333, 0.0, 0.4476], ["C", 0.6667, 0.1667, 0.4476], ["C", 0.8333, 0.5, 0.4476], ["C", 0.0, 0.8333, 0.4476], ["C", 0.0, 0.3333, 0.4476], ["Si", 0.1667, 0.6667, 0.4088], ["Si", 0.3333, 0.0, 0.4088], ["Si", 0.1667, 0.1667, 0.4088], ["Si", 0.3333, 0.5, 0.4088], ["Si", 0.5, 0.8333, 0.4088], ["Si", 0.5, 0.3333, 0.4088], ["Si", 0.6667, 0.6667, 0.4088], ["Si", 0.8333, 0.0, 0.4088], ["Si", 0.6667, 0.1667, 0.4088], ["Si", 0.8333, 0.5, 0.4088], ["Si", 0.0, 0.8333, 0.4088], ["Si", 0.0, 0.3333, 0.4088], ["C", 1.0, 0.5, 0.3959], ["C", 0.1667, 0.8333, 0.3959], ["C", 0.0, 0.0, 0.3959], ["C", 0.1667, 0.3333, 0.3959], ["C", 0.3333, 0.6667, 0.3959], ["C", 0.3333, 0.1667, 0.3959], ["C", 0.5, 0.5, 0.3959], ["C", 0.6667, 0.8333, 0.3959], ["C", 0.5, 1.0, 0.3959], ["C", 0.6667, 0.3333, 0.3959], ["C", 0.8333, 0.6667, 0.3959], ["C", 0.8333, 0.1667, 0.3959], ["Si", 1.0, 0.5, 0.3569], ["Si", 0.1667, 0.8333, 0.3569], ["Si", 0.0, 0.0, 0.3569], ["Si", 0.1667, 0.3333, 0.3569], ["Si", 0.3333, 0.6667, 0.3569], ["Si", 0.3333, 0.1667, 0.3569], ["Si", 0.5, 0.5, 0.3569], ["Si", 0.6667, 0.8333, 0.3569], ["Si", 0.5, 1.0, 0.3569], ["Si", 0.6667, 0.3333, 0.3569], ["Si", 0.8333, 0.6667, 0.3569], ["Si", 0.8333, 0.1667, 0.3569], ["C", 0.1667, 0.6667, 0.3439], ["C", 0.3333, 0.0, 0.3439], ["C", 0.1667, 0.1667, 0.3439], ["C", 0.3333, 0.5, 0.3439], ["C", 0.5, 0.8333, 0.3439], ["C", 0.5, 0.3333, 0.3439], ["C", 0.6667, 0.6667, 0.3439], ["C", 0.8333, 0.0, 0.3439], ["C", 0.6667, 0.1667, 0.3439], ["C", 0.8333, 0.5, 0.3439], ["C", 0.0, 0.8333, 0.3439], ["C", 0.0, 0.3333, 0.3439], ["H", 0.1667, 0.6667, 0.3219], ["H", 0.3333, 0.0, 0.3219], ["H", 0.1667, 0.1667, 0.3219], ["H", 0.3333, 0.5, 0.3219], ["H", 0.5, 0.8333, 0.3219], ["H", 0.5, 0.3333, 0.3219], ["H", 0.6667, 0.6667, 0.3219], ["H", 0.8333, 0.0, 0.3219], ["H", 0.6667, 0.1667, 0.3219], ["H", 0.8333, 0.5, 0.3219], ["H", 0.0, 0.8333, 0.3219], ["H", 0.0, 0.3333, 0.3219], ["Si", 0.9992, 0.5003, 0.9969], ["Si", 0.1693, 0.8318, 0.9972], ["Si", 0.9971, 0.9923, 0.998], ["Si", 0.1662, 0.3337, 0.9978], ["Si", 0.3446, 0.6678, 0.9994], ["Si", 0.3285, 0.1663, 0.9976], ["Si", 0.4954, 0.4979, 0.0091], ["Si", 0.6653, 0.8353, 0.0104], ["Si", 0.5031, 0.0037, 0.9978], ["Si", 0.6673, 0.3341, 0.999], ["Si", 0.8258, 0.6624, 0.9981], ["Si", 0.8339, 0.1666, 0.9979], ["C", 0.1715, 0.6657, 0.0108], ["C", 0.3342, 0.0016, 0.0112], ["C", 0.1622, 0.164, 0.0114], ["C", 0.3298, 0.4973, 0.0142], ["C", 0.5, 0.8375, 0.0142], ["C", 0.4983, 0.3318, 0.0128], ["C", 0.6643, 0.6662, 0.0146], ["C", 0.835, 0.0002, 0.013], ["C", 0.6682, 0.168, 0.0121], ["C", 0.8328, 0.5011, 0.012], ["C", 0.998, 0.8277, 0.0114], ["C", 0.9997, 0.3336, 0.0114], ["Si", 0.1672, 0.6662, 0.0504], ["Si", 0.3331, 0.0004, 0.0505], ["Si", 0.1652, 0.1651, 0.0506], ["Si", 0.3307, 0.4986, 0.0528], ["Si", 0.4986, 0.8349, 0.0529], ["Si", 0.4991, 0.3317, 0.0524], ["Si", 0.6674, 0.6663, 0.0539], ["Si", 0.8349, 0.0018, 0.0525], ["Si", 0.6675, 0.1676, 0.0509], ["Si", 0.8348, 0.5005, 0.0508], ["Si", 0.0007, 0.8318, 0.0506], ["Si", 0.9994, 0.3334, 0.0505], ["C", 0.1667, 0.5, 0.0647], ["C", 0.3333, 0.8333, 0.0647], ["C", 0.1667, 1.0, 0.0647], ["C", 0.3333, 0.3333, 0.0647], ["C", 0.5, 0.6667, 0.0647], ["C", 0.5, 0.1667, 0.0647], ["C", 0.6667, 0.5, 0.0647], ["C", 0.8333, 0.8333, 0.0647], ["C", 0.6667, 1.0, 0.0647], ["C", 0.8333, 0.3333, 0.0647], ["C", 0.0, 0.6667, 0.0647], ["C", 0.0, 0.1667, 0.0647], ["Si", 0.1667, 0.5, 0.1037], ["Si", 0.3333, 0.8333, 0.1037], ["Si", 0.1667, 1.0, 0.1037], ["Si", 0.3333, 0.3333, 0.1037], ["Si", 0.5, 0.6667, 0.1037], ["Si", 0.5, 0.1667, 0.1037], ["Si", 0.6667, 0.5, 0.1037], ["Si", 0.8333, 0.8333, 0.1037], ["Si", 0.6667, 1.0, 0.1037], ["Si", 0.8333, 0.3333, 0.1037], ["Si", 0.0, 0.6667, 0.1037], ["Si", 0.0, 0.1667, 0.1037], ["C", 0.1667, 0.6667, 0.1167], ["C", 0.3333, 0.0, 0.1167], ["C", 0.1667, 0.1667, 0.1167], ["C", 0.3333, 0.5, 0.1167], ["C", 0.5, 0.8333, 0.1167], ["C", 0.5, 0.3333, 0.1167], ["C", 0.6667, 0.6667, 0.1167], ["C", 0.8333, 0.0, 0.1167], ["C", 0.6667, 0.1667, 0.1167], ["C", 0.8333, 0.5, 0.1167], ["C", 0.0, 0.8333, 0.1167], ["C", 0.0, 0.3333, 0.1167], ["Si", 0.1667, 0.6667, 0.1556], ["Si", 0.3333, 0.0, 0.1556], ["Si", 0.1667, 0.1667, 0.1556], ["Si", 0.3333, 0.5, 0.1556], ["Si", 0.5, 0.8333, 0.1556], ["Si", 0.5, 0.3333, 0.1556], ["Si", 0.6667, 0.6667, 0.1556], ["Si", 0.8333, 0.0, 0.1556], ["Si", 0.6667, 0.1667, 0.1556], ["Si", 0.8333, 0.5, 0.1556], ["Si", 0.0, 0.8333, 0.1556], ["Si", 0.0, 0.3333, 0.1556], ["C", 1.0, 0.5, 0.1684], ["C", 0.1667, 0.8333, 0.1684], ["C", 0.0, 0.0, 0.1684], ["C", 0.1667, 0.3333, 0.1684], ["C", 0.3333, 0.6667, 0.1684], ["C", 0.3333, 0.1667, 0.1684], ["C", 0.5, 0.5, 0.1684], ["C", 0.6667, 0.8333, 0.1684], ["C", 0.5, 1.0, 0.1684], ["C", 0.6667, 0.3333, 0.1684], ["C", 0.8333, 0.6667, 0.1684], ["C", 0.8333, 0.1667, 0.1684], ["Si", 1.0, 0.5, 0.2074], ["Si", 0.1667, 0.8333, 0.2074], ["Si", 0.0, 0.0, 0.2074], ["Si", 0.1667, 0.3333, 0.2074], ["Si", 0.3333, 0.6667, 0.2074], ["Si", 0.3333, 0.1667, 0.2074], ["Si", 0.5, 0.5, 0.2074], ["Si", 0.6667, 0.8333, 0.2074], ["Si", 0.5, 1.0, 0.2074], ["Si", 0.6667, 0.3333, 0.2074], ["Si", 0.8333, 0.6667, 0.2074], ["Si", 0.8333, 0.1667, 0.2074], ["C", 0.1667, 0.6667, 0.2204], ["C", 0.3333, 0.0, 0.2204], ["C", 0.1667, 0.1667, 0.2204], ["C", 0.3333, 0.5, 0.2204], ["C", 0.5, 0.8333, 0.2204], ["C", 0.5, 0.3333, 0.2204], ["C", 0.6667, 0.6667, 0.2204], ["C", 0.8333, 0.0, 0.2204], ["C", 0.6667, 0.1667, 0.2204], ["C", 0.8333, 0.5, 0.2204], ["C", 0.0, 0.8333, 0.2204], ["C", 0.0, 0.3333, 0.2204], ["H", 0.1667, 0.6667, 0.2424], ["H", 0.3333, 0.0, 0.2424], ["H", 0.1667, 0.1667, 0.2424], ["H", 0.3333, 0.5, 0.2424], ["H", 0.5, 0.8333, 0.2424], ["H", 0.5, 0.3333, 0.2424], ["H", 0.6667, 0.6667, 0.2424], ["H", 0.8333, 0.0, 0.2424], ["H", 0.6667, 0.1667, 0.2424], ["H", 0.8333, 0.5, 0.2424], ["H", 0.0, 0.8333, 0.2424], ["H", 0.0, 0.3333, 0.2424], ["O", 0.102, 0.495, 0.7809], ["O", 0.9831, 0.4534, 0.8915], ["O", 0.1785, 0.8094, 0.5992], ["Ba", 0.1733, 0.9662, 0.6472], ["O", 0.8294, 0.6932, 0.5996], ["O", 0.3831, 0.8269, 0.647], ["O", 0.4753, 0.6406, 0.9024], ["Ba", 0.4972, 0.3285, 0.6385], ["O", 0.3217, 0.1567, 0.6003], ["Ba", 0.0212, 0.2109, 0.8045], ["O", 0.8156, 0.8807, 0.6485], ["O", 0.6457, 0.673, 0.8543], ["Ba", 0.2533, 0.204, 0.7179], ["Al", 0.3386, 0.8169, 0.6133], ["O", 0.1191, 0.8896, 0.825], ["O", 0.4478, 0.4531, 0.7161], ["O", 0.2876, 0.3976, 0.8217], ["O", 0.5142, 0.9918, 0.9649], ["O", 0.9346, 0.6536, 0.8603], ["Ba", 0.3445, 0.6587, 0.8065], ["O", 0.9479, 0.3721, 0.6639], ["O", 0.3236, 0.4736, 0.6469], ["O", 0.985, 0.9892, 0.5994], ["Ba", 0.906, 0.5452, 0.6359], ["Al", 0.6415, 0.9865, 0.8263], ["Ba", 0.7318, 0.2842, 0.6999], ["Ba", 0.3581, 0.0308, 0.9287], ["O", 0.9219, 0.5977, 0.8008], ["O", 0.1887, 0.3568, 0.965], ["O", 0.4006, 0.6721, 0.9684], ["O", 0.5648, 0.3039, 0.8998], ["Ba", 0.9773, 0.7706, 0.9292], ["Al", 0.3809, 0.3673, 0.7941], ["O", 0.9181, 0.4657, 0.7434], ["O", 0.2607, 0.2119, 0.7758], ["Ba", 0.3458, 0.9457, 0.8577], ["Ba", 0.2231, 0.5851, 0.9305], ["Ba", 0.0523, 0.1599, 0.9299], ["Ba", 0.6562, 0.0448, 0.6368], ["Ba", 0.1922, 0.5589, 0.6827], ["O", 0.1629, 0.6594, 0.8427], ["Ba", 0.5162, 0.4364, 0.94], ["O", 0.1121, 0.765, 0.7555], ["O", 0.4813, 0.9772, 0.812], ["Al", 0.034, 0.7024, 0.8282], ["O", 0.7247, 0.4982, 0.6716], ["O", 0.4873, 0.5082, 0.5977], ["O", 0.6506, 0.3348, 0.9663], ["Al", 0.8572, 0.9663, 0.6833], ["O", 0.1892, 0.7595, 0.8983], ["O", 0.1737, 0.8326, 0.964], ["O", 0.8345, 0.1478, 0.9649], ["O", 0.5365, 0.3749, 0.8105], ["Ba", 0.0367, 0.226, 0.6391], ["O", 0.4409, 0.5301, 0.7731], ["Ba", 0.2928, 0.9932, 0.7799], ["O", 0.1328, 0.0244, 0.9005], ["Ba", 0.7032, 0.6617, 0.8033], ["Al", 0.3377, 0.5084, 0.6124], ["O", 0.5676, 0.8905, 0.8587], ["O", 0.1813, 0.3668, 0.5965], ["O", 0.9096, 0.2072, 0.7589], ["O", 0.4774, 0.9717, 0.5969], ["O", 0.7131, 0.9055, 0.8041], ["Al", 0.0176, 0.5966, 0.7707], ["Al", 0.0327, 0.385, 0.7504], ["O", 0.0469, 0.0769, 0.6809], ["Ba", 0.945, 0.9144, 0.8619], ["O", 0.7999, 0.8347, 0.7092], ["Al", 0.3825, 0.5371, 0.7382], ["Ba", 0.3977, 0.9185, 0.7016], ["Ba", 0.7473, 0.3661, 0.8559], ["Al", 0.8224, 0.8458, 0.6139], ["O", 0.8472, 0.1749, 0.5989], ["O", 0.7756, 0.6539, 0.9661], ["O", 0.4055, 0.1288, 0.6753], ["Ba", 0.4361, 0.4251, 0.8636], ["O", 0.5445, 0.093, 0.7421], ["O", 0.9736, 0.9727, 0.965], ["O", 0.7389, 0.0391, 0.6865], ["O", 0.7634, 0.8859, 0.9002], ["Ba", 0.7941, 0.3064, 0.9306], ["Al", 0.6062, 0.7724, 0.879], ["Ba", 0.5792, 0.6379, 0.6809], ["O", 0.0997, 0.7409, 0.6756], ["O", 0.1869, 0.4261, 0.731], ["Ba", 0.9271, 0.6907, 0.712], ["O", 0.4394, 0.7124, 0.7256], ["O", 0.991, 0.5003, 0.9637], ["Ba", 0.6591, 0.8601, 0.9464], ["O", 0.6785, 0.3412, 0.6007], ["O", 0.3322, 0.6613, 0.5969], ["Al", 0.0732, 0.6226, 0.8757], ["O", 0.7725, 0.1744, 0.8293], ["Ba", 0.6912, 0.9425, 0.7451], ["O", 0.6717, 0.8406, 0.5978], ["O", 0.3333, 0.1851, 0.9646], ["Ba", 0.6818, 0.2522, 0.7812]]}, "definitions": "The barrier for holes is the channel's valence edge less the insulator's, and that for electrons is the insulator's conduction edge less the channel's. By our own rule, the glass's valence edge passes over one filled level for every 20 anions, which in oxides usually puts it 0.2 to 0.7 eV under the highest, and with nitrogen can put it further. Its conduction edge passes over up to as many empty levels that are spread over fewer than ten atoms.", "run_times": ["r²SCAN and HSE06 on the channel's crystal (8 atoms): 8 s on 16 vCPUs (Intel Xeon).", "melt, quench and vibrations of the glass with PET-MAD, 6 runs (99 atoms): 1,815 to 1,906 s each on 4 vCPUs (AMD EPYC).", "r²SCAN relaxation of the glass in the DFT code, 6 runs (99 atoms): 139 to 745 s each on 16 vCPUs (AMD EPYC, Intel Xeon).", "levels of the glass in the DFT code, once with HSE06 and twice with dielectric-dependent PBE0, 6 runs (99 atoms): 243 to 497 s each on 16 vCPUs (AMD EPYC, Intel Xeon).", "melt and quench of the insulator on the channel with PET-MAD, 10 runs (266 atoms): 918 to 1,415 s each on 16 vCPUs (AMD EPYC).", "r²SCAN relaxation of the stack in the DFT code, 10 runs (362 atoms): 272 to 415 s each on 16 vCPUs (AMD EPYC)."]}